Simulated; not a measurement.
{"formula": "CaCuO2", "space_group": "P4/mmm", "property": "core-level shift in X-ray photoemission", "of": {"line": "O 1s", "reference": "IrO₂, in space group 136"}, "method": {"name": "r²SCAN without spin–orbit coupling, with a core electron taken out of one atom in a supercell of 64 atoms, and the valence electrons relaxed (ΔSCF). Our own script subtracts the reference crystal's result", "program": "VASP 6.6.1, with our DFT code and pydefect 0.10.1 for a charged supercell's images", "known_error": "Our only tests on magnets were ten lines of Fe, Co, Ni, NiO, Co₃Sn₂S₂, CuBi₂O₄ and VN (to which r²SCAN gives moments), of which divalent Cu's lay 1.5 eV below the measured one, and the others from 0.7 below to 0.4 above, while in ionic oxides without moments most lines were about 1 eV too high."}, "notes": ["The spins were started in the crystal's antiferromagnetic order. The reference, IrO₂, is calculated with no moments allowed, so any shift includes what the moments themselves do.", "The hole leaves the supercell charged. The screening part includes a correction of +0.29 eV for its periodic images, with the electrons' permittivity of 4.2 to 10.7 that our DFT code gives in PBEsol+U.", "Counted from the valence band's top, as the known error's measurements of such crystals are too, a shift tells as much of that top as of the atom's charge. Counted from the Fermi level, as most spectra are, the line would lie higher by up to that top's real distance from the conduction band. The top is r²SCAN's, whose error differs between kinds of state, so a small shift between two crystals with unlike tops may be the functional's.", "A positive shift is a higher binding energy than the reference's. The initial-state part is from the level's depth in the ground state, and the screening part is positive where the hole is screened less well than in the reference. Satellites, vibrations and surfaces are left out.", "The level's depth is from the crystal's own cell, and the screening part from two runs of the supercell with the same settings, with the hole and without. There the hole's atom is a species of its own, and the others may have softer PAW files.", "The reference was calculated at its measured structure.", "The remaining notes are on the crystal's structure and ground state.", "A non-collinear magnetic order, of which none was calculated, may be lower.", "r²SCAN can choose the wrong magnetic order, or give one to a crystal that really has none."], "caution": "Some of these results are doubtful; see the notes after them.", "structure": {"cell": {"a": 3.837, "c": 3.162}, "sites": [["Ca", "1a", 0, 0, 0], ["Cu", "1d", 0.5, 0.5, 0.5], ["O", "2e", 0, 0.5, 0.5]], "relaxed_in": "r²SCAN", "starting_structure": "a calculated one from the Materials Project"}, "values": {"binding_energy_from_the_valence_band_top_eV": 528.69, "binding_energy_shift_eV": -1.31, "initial_state_part_eV": -2.23, "screening_part_eV": 0.92, "counted_from": "the valence band's top", "reference_counted_from": "the Fermi level"}, "ground_state": {"method": "r²SCAN", "program": "our DFT code", "energy_above_hull_meV_per_atom": 8, "magnetic_order": "antiferromagnetic"}, "notes_on_the_results": {"notes": ["In r²SCAN, whose gaps are usually too narrow, the hole pulls an empty level down to the valence band, and 0.1 electrons fall into it. That makes the energy less sure than usual. If a real hole does so too, its line has satellites, and this is the energy of its best screened part.", "The remaining notes are on the crystal's structure and ground state.", "Learned potentials relaxed some other structures of this formula and put them higher, and DFT didn't calculate them, so one may still be lower.", "Without a U, the gap in r²SCAN of a compound with moments on an open d shell can be several times too narrow."]}, "run_times": {"this_property": ["Our DFT code, PBEsol+U DFPT permittivity and Born charges with their ground state (8 atoms, 7×7×7 k-mesh, 10×10×10 k-mesh for the field's response in a reduced basis, spin-polarised): 1.8 min on 16 vCPUs (AMD EPYC).", "pydefect, image-charge correction: 2 s on 4 vCPUs (Intel Xeon).", "Its runs, timed or not, include those on its reference."]}}